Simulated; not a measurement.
{"material": "amorphous Sc₀.₇Mg₀.₃O₁.₃₅ on monolayer WS₂", "family": "amorphous insulators on monolayer channels", "design": {"channel": "WS2", "host": "Sc", "guest": "Mg", "share": 0.3, "nitrogen": 0}, "what": "band alignment of amorphous Sc₀.₇Mg₀.₃O₁.₃₅ and monolayer WS₂, as the mean of 16 stacks", "method": "A stack is periodic, with one perfect trigonal prismatic sheet of 12 formula units between the two faces of a film of the insulator. The film was melted and quenched alone by the learned potential PET-MAD, with every mass set to 25 u, and four hydrogens on each face, which extra anions balance (two H₂O in an oxide). Restraints kept it within 21 Å, the anions apart, and each hydrogen on an anion near its face. That potential, with D3's dispersion, laid the sheet on the film and set the stack's height. Then r²SCAN+rVV10 relaxed its atoms for up to about eight steps at Γ, and r²SCAN at one other k-point lined up the sheet and the film's middle by the potentials at their atoms. The insulator's edges are medians over 6 cells of the glass alone, which PET-MAD quenched and r²SCAN relaxed. They are from PBE0 with 1/ε∞ of exact exchange, in one snapshot of PET-MAD's zero-point and 300 K vibrations. The sheet is cut from the 2H crystal, as r²SCAN+rVV10 relaxes that. Its edges are the free sheet's in HSE06, each moved as spin–orbit coupling moves r²SCAN's. The code is our DFT code, but for the crystal, the spin–orbit shifts and the glass's ε∞, which are VASP's. VASP is version 6.6.1, in our patched build r9 for the channel, and our patched build r10 for the permittivity. Stacks and cells of the glass are tested by their structures, with limits of our own, and those that fail are left out of the means. A stack fails if its film flew apart in the melt, if its film is polarised, if it holds a molecule of N₂, or if it partly crystallised. A cell of the glass fails for either of the last two reasons, and also counts as partly crystallised if neighbouring cations' bond-order vectors q₆ overlap by over 0.5 on average. One with a bond between two anions is also run in r²SCAN on 2×2×2 k-points, and fails unless it has a gap of at least 0.5 eV there. Any that fail several tests are counted under only one. The method's own check against measurements was made without these tests. A film counts as polarised if its ions' formal charges, such as −2 for O, add up to a dipole of over 15 e Å, or if its potential varies by over 1 eV with depth. That potential is r²SCAN's at the atoms, less the bulk glass's, averaged over each of six layers 3 Å deep, and without the part that the two surfaces share in the median of this design's films. PET-MAD gives forces in two ways, as the gradient of its energy and by a quicker direct prediction, which needn't agree with it. The glass alone was quenched with the gradient. The stacks, and the glasses in the method's own check against measurements, were quenched with the direct forces. The optical permittivity is from r²SCAN in VASP.", "check_against_measurements": {"summary": "This method failed its check, against 20 barriers for holes by photoemission on MoS₂ and WS₂ of one or more layers. A change of insulator was 1.31 eV off (root mean square), where 0.5 was allowed and predicting no change gives 1.28. The values were 1.0 eV off, and the worst, one each of TiO₂ and ZnO, 2.5 eV. Three changes of channel on silica were 0.95 eV off, against 0.57. Six conduction edges by internal photoemission were from 0.4 eV too low to 1.4 eV too high. These figures are from before hydrogen was tethered to the anions in the melt. The channel's gap, which the barrier for electrons subtracts, is unchecked, as are the density, the permittivity and the bonds.", "properties": {}}, "caveats": ["A stack has a gap if r²SCAN gives it over 0.3 eV at its one k-point. The others are averaged in, and the mean is unsound if they are the majority.", "By our own rule, a cell is partly crystallised if its cations' strongest Bragg peak is over half a perfect crystal's. Glassy ones have 0.15 to 0.4 of it, and some lie between.", "The hybrid's gaps of these glasses can miss those of real films by about 2 eV either way. Silica's is 9.9 eV against a measured 8.9 (Afanas'ev and Stesmans, 2000).", "The quick quench leaves defects in some films, such as molecules of water, or silicon with under four anions."], "caution": "Some of these results are doubtful; see the notes after them.", "percent_of_stacks_with_a_gap": 100.0, "channel_gap_ev": 2.09, "values": {"electron_barrier_ev": 2.786, "hole_barrier_ev": 1.133, "insulator_gap_ev": 6.009, "density_g_cm3": 3.499, "optical_permittivity": 3.841}, "standard_errors_of_sampling": {"electron_barrier_ev": 0.091, "hole_barrier_ev": 0.081, "insulator_gap_ev": 0.06, "density_g_cm3": 0.015, "optical_permittivity": 0.017}, "standard_deviation_between_stacks_ev": 0.299, "with_the_glass_edges_from": {"r2scan": {"electron_barrier_ev": 2.119, "hole_barrier_ev": 0.117}, "hse06": {"electron_barrier_ev": 2.49, "hole_barrier_ev": 0.829}, "dielectric_dependent_pbe0_at_rest": {"electron_barrier_ev": 2.872, "hole_barrier_ev": 1.284}}, "tests_of_the_structures": {"stacks": {"calculated": 16, "passed": 16}, "cells_of_the_glass": {"calculated": 6, "passed": 6}}, "estimate_for_four_sheets": {"how": "No such stack was calculated. Four free sheets' edges are placed by the potentials at their outermost sheet's atoms, in the monolayer's line-up. They are from a 6×6 k-mesh, which can widen the gap by about 0.1 eV.", "electron_barrier_ev": 2.821, "hole_barrier_ev": 1.514, "channel_gap_ev": 1.674}, "definitions": "The barrier for holes is the channel's valence edge less the insulator's, and that for electrons is the insulator's conduction edge less the channel's. By our own rule, the glass's valence edge passes over one filled level for every 20 anions, which in oxides usually puts it 0.2 to 0.7 eV under the highest, and with nitrogen can put it further. Its conduction edge passes over up to as many empty levels that are spread over fewer than ten atoms.", "notes_on_the_results": {"caveats": ["The barriers rest on the dipoles of the film's faces, which the potential and the assumed amount of hydrogen set, and the standard errors leave that out. The potential feels no long-range field, and nothing keeps a film unpolarised. So a stack's barriers are for the film's middle, between faces whose own can differ by up to 1 eV in the stacks that count. An insulator that is grown on a sheet may meet it quite differently, and its screening of the sheet's gap isn't included."]}, "run_times": ["r²SCAN and HSE06 on the channel in our DFT code, 2 runs (3 to 12 atoms): 22 to 28 s each on 16 vCPUs (AMD EPYC, Intel Xeon).", "melt and quench of the film with PET-MAD, 16 runs (139 atoms): 885 to 2,662 s each on 4 vCPUs (AMD EPYC, Intel Xeon).", "relaxation of the sheet on the film with PET-MAD and D3, 16 runs (175 atoms): 467 to 805 s each on 4 vCPUs (AMD EPYC).", "r²SCAN+rVV10 relaxation of the stack in our DFT code, 16 runs (175 atoms): 71 to 154 s each on 16 vCPUs (AMD EPYC, Intel Xeon).", "melt, quench and vibrations of the glass with PET-MAD, on its energy's gradient, 6 runs (113 atoms): 3,272 to 5,153 s each on 4 vCPUs (AMD EPYC, Intel Xeon).", "r²SCAN relaxation of the glass in our DFT code, 6 runs (113 atoms): 91 to 219 s each on 16 vCPUs (AMD EPYC).", "levels of the glass in our DFT code, once with HSE06 and twice with dielectric-dependent PBE0, 6 runs (113 atoms): 243 to 772 s each on 16 vCPUs (AMD EPYC, Intel Xeon)."]}